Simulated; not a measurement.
{"formula": "CaNb2O6", "space_group": "Pbcn", "property": "each d shell's own U and V, and the gap and moments with them", "method": {"name": "linear response for U and V, starting from the crystal as relaxed in r²SCAN", "program": "dft", "settings": {"element": "Nb"}, "run_in": "PBEsol+U+V", "as_run": ["The DFT code calculated U and V by linear response in PBEsol, without spin and with no atom moved, and repeated that until they were self-consistent."], "by_quantity": ["band gap: PBEsol with its own U and V"], "in_general": "U, the repulsion within a d shell, and V, that with the ligands' p shells, come from their occupations' response to shifted levels, self-consistently in PBEsol, on the ground state's structure and magnetic order. A U belongs to its functional and orbitals, here the 2+ ions'. Gaps missed measured ones by 0.7 eV on average. A 3d oxide's valence top can be falsely O p, as in LiCoO₂. The DFT code calculates the states, their responses and each U and V. Our own scripts take means, gaps and orbitals' shares from its outputs, and the middle of any V that it gives only as a range.", "caveats": ["U and V are calculated, but the orbitals on which they act were chosen here partly for giving gaps nearer to some measured ones, perhaps including this crystal's."]}, "notes": ["The DFT code calculated U and V by linear response in PBEsol, without spin and with no atom moved, and repeated that until they were self-consistent."], "values": {"mean_U_by_linear_response_in_eV": 4.03, "mean_V_to_the_ligands_by_linear_response_in_eV": 1.09, "band_gap_by_PBEsol+U+V_in_eV": 4.72, "largest_moment_of_an_atom_by_PBEsol+U+V_in_μB": 0, "d_share_of_the_valence-band_top_by_PBEsol+U+V_in_%": 1}, "structure": {"cell": {"a": 15.001, "b": 5.784, "c": 5.218}, "sites": [["Ca", "4c", 0, 0.2221, 0.25], ["Nb", "8d", 0.1651, 0.3138, 0.7009], ["O", "8d", 0.0884, 0.0986, 0.5954], ["O", "8d", 0.0997, 0.4304, 0.9916], ["O", "8d", 0.243, 0.3599, 0.3766]], "relaxed_in": "r²SCAN", "starting_structure": "a measured one from the Crystallography Open Database"}, "notes_on_the_results": {"notes": ["U: Nb 4.03 eV. V: Nb–O 1.30 eV at 1.78 Å and 0.73 eV at 2.40 Å, with 1.02 to 1.23 eV at lengths between.", "Raising the d levels of one Nb atom drives electrons out of its shell at 0.380 per eV with the potential held, and at 0.159 once the other electrons have responded. U is roughly the difference of those two rates' reciprocals.", "Occupations of the natural d orbitals, out of 1: Nb, 2.83 electrons, 0.35, 0.32, 0.26 × 2, 0.22 of each spin.", "Band gap: U and V give 4.72 eV, the same U alone gives 4.25 eV, and plain PBEsol gives 3.78 eV.", "Within 0.3 eV of the k-mesh's band edges, the valence band is 97% O p, and the conduction band 80% Nb d and 15% O p. Here d is counted on the 2+ ions' orbitals."]}, "run_times": {"this_calculation": ["PBEsol+U+V self-consistent Hubbard parameters by DFPT with ground states and bands (36 atoms, 6 k-points, 9-point q-mesh): 5.8 min on 32 vCPUs (AMD EPYC)."]}}